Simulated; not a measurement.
{"formula": "Sr3Ir3Ga8", "space_group": "Immm", "property": "Bader charges", "method": {"name": "r²SCAN, with Bader's analysis of the density", "program": "our DFT code", "known_error": "In our tests on over 100 crystals, our DFT code's and VASP's mean charges of an element differed by 0.01 e in the median, and by about 0.3 e at most, in perchlorates, where our DFT code's match a calculation with all the electrons."}, "notes": ["Sites are numbered by element in the order of the structure's list, and are given only where an element's atoms differ by 0.05 e or more.", "A Bader charge is not an oxidation state: in a salt it's usually smaller, and in an alloy it also counts how the atoms share the space.", "Our own script averages the atoms' charges, and gives any maximum of the density on a bond between two like atoms of a non-metal or metalloid to those atoms.", "Electrons between the atoms, as in an electride, count as an atom's unless the density has a maximum there.", "The values leave out spin–orbit coupling."], "structure": {"cell": {"a": 4.308, "b": 10.095, "c": 12.723}, "sites": [["Sr", "2a", 0, 0, 0], ["Sr", "4i", 0, 0, 0.3184], ["Ir", "2d", 0.5, 0, 0.5], ["Ir", "4h", 0, 0.2216, 0.5], ["Ga", "8l", 0, 0.2919, 0.1153], ["Ga", "8l", 0, 0.3507, 0.3307]], "relaxed_in": "r²SCAN", "starting_structure": "a calculated one from the Alexandria database"}, "values": {"mean_charges_e": {"Sr": 1.33, "Ir": -1.13, "Ga": -0.08}, "charges_of_unlike_sites_e": {"Ir1": -0.93, "Ir2": -1.23, "Ga1": 0.07, "Ga2": -0.22}, "mean_basin_volumes_Å3": {"Sr": 17.8, "Ir": 23.3, "Ga": 19.2}}, "ground_state": {"method": "r²SCAN", "program": "our DFT code", "energy_above_hull_meV_per_atom": 118, "magnetic_order": "none"}, "run_times": {"this_property": ["Our DFT code, r²SCAN single point with Bader charges (14 atoms, 324 k-points): 22 s on 16 vCPUs (Intel Xeon)."]}}